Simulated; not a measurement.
{"formula": "AgMg2GaS4", "space_group": "I-42m", "property": "pair of antisites", "of": {"defect": "Ag and Mg on each other's sites", "charge": 0}, "method": {"name": "r²SCAN supercell, relaxed in a fixed cell", "program": "dft", "known_error": "It wasn't checked against measurement; in our tests larger cells changed it by up to 0.52 eV, and may change it by more where the two atoms aren't neighbours or leave their sites."}, "notes": ["Two nearby atoms of unlike elements, from among Ag, Ga and Mg, were exchanged in a supercell of 64 atoms that repeats every 11.5 Å, and all atoms were relaxed in the fixed cell.", "Only the neutral defect was calculated, though in a crystal with a gap a charged one may cost less.", "The remaining notes are on the crystal's structure and ground state.", "r²SCAN puts Cu's and Ag's filled d levels too high, so such a compound's gap is typically 0.6 to 1.1 eV too narrow, and can close."], "values": {"energy_to_exchange_two_nearby_atoms_eV": 0.52}, "structure": {"cell": {"a": 5.737, "c": 10.749}, "sites": [["Ag", "2a", 0, 0, 0], ["Mg", "4d", 0, 0.5, 0.25], ["Ga", "2b", 0, 0, 0.5], ["S", "8i", 0.2285, 0.2285, 0.3763]], "relaxed_in": "r²SCAN", "starting_structure": "a calculated one from the Alexandria database"}, "ground_state": {"method": "r²SCAN", "program": "dft", "energy_above_hull_meV_per_atom": 12, "magnetic_order": "none"}, "notes_on_the_results": {"notes": ["The cheapest pair is Ag–Mg (3.93 Å), whose exchange takes 0.52 eV.", "The mean distance to the atoms that were nearest to each site goes from 2.57 to 2.48 Å with Mg on Ag's site (4 S) and from 2.45 to 2.53 Å with Ag on Mg's site (4 S).", "The crystal's gap in r²SCAN is 2.62 eV, and the swap leaves 2.0 electrons in it, about 0.4 eV above the valence band. Further filled levels lie up to about 0.2 eV above the valence band.", "A learned potential (PET-OMat) gave DFT its first guesses, and found no other low minimum by pushing the atoms around this pair, leaving aside any in which it goes back. Also relaxed: Ga–Mg (3.93 Å), 0.08 eV higher. A further pair was relaxed only with that potential, which puts Ag–Ga (4.06 Å) higher, though it can misrank them."]}, "run_times": {"this_property": ["The learned potential PET-OMat, relaxations of a supercell with an antisite pair (64 atoms, 3 defect positions): 42 s on 16 vCPUs (AMD EPYC).", "r²SCAN relaxation in a fixed cell, 3 runs (64 atoms, 9 k-points, 4 steps): 33 to 40 s each on 16 vCPUs (AMD EPYC), summing to 1.8 min.", "r²SCAN single point, 6 runs (64 atoms): from 32 s (16 k-points) to 45 s (9 k-points, spin-polarised) on 16 vCPUs (AMD EPYC), summing to 4.2 min.", "r²SCAN single point, 2 runs (8 atoms): 7 s (72 k-points) and 9 s (128 k-points) on 4 vCPUs (AMD EPYC).", "Together these used 1.8 vCPU-hours.", "Its runs, timed or not, include those on the perfect crystal."]}}